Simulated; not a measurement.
{"formula": "HfNbAs2Te2", "space_group": "Imm2", "property": "electric field gradients and quadrupole couplings", "method": {"name": "r²SCAN", "program": "dft", "known_error": "In our tests on 74 crystals, 83 quadrupole couplings of various elements lay typically 10% from the measured ones, and within 25% four times in five, though small ones can be far off."}, "notes": ["The gradients are for atoms at rest. Vzz is the tensor's principal value of largest size. A coupling is the size of eQVzz/h, for the isotope's tabulated quadrupole moment Q (Stone, IAEA, INDC(NDS)-0833, 2021). A site's number counts its element's sites in the structure's order.", "Spin–orbit coupling is left out, which can move the gradients at and beside Hf and Te. In our tests it moved some heavy elements' by next to nothing, and Bi's in Bi₂Se₃ by over half."], "caution": "Some of these results are doubtful; see the notes after them.", "structure": {"cell": {"a": 3.691, "b": 5.489, "c": 13.114}, "sites": [["Hf", "2a", 0, 0, 0], ["Nb", "2a", 0, 0, 0.239], ["As", "4d", 0, 0.2589, 0.6244], ["Te", "2b", 0, 0.5, 0.3261], ["Te", "2b", 0, 0.5, 0.9092]], "relaxed_in": "r²SCAN", "starting_structure": "a calculated one from the Open Quantum Materials Database"}, "values": {"sites": {"Hf": {"Vzz_1e21_V_per_m2": 15.1, "asymmetry": 0.85, "isotope": "177Hf", "quadrupole_coupling_size_MHz": 1229, "highest_NQR_line_MHz": 243}, "Nb": {"Vzz_1e21_V_per_m2": -5.95, "asymmetry": 0.73, "isotope": "93Nb", "quadrupole_coupling_size_MHz": 46.0, "highest_NQR_line_MHz": 7.33}, "As": {"Vzz_1e21_V_per_m2": 14.9, "asymmetry": 0.26, "Vzz_axis": "along b (towards a neighbouring As)", "isotope": "75As", "quadrupole_coupling_size_MHz": 112, "highest_NQR_line_MHz": 56.5}, "Te1": {"Vzz_1e21_V_per_m2": 16.5, "asymmetry": 0.53}, "Te2": {"Vzz_1e21_V_per_m2": 5.94, "asymmetry": 0.94}}}, "ground_state": {"method": "r²SCAN", "program": "dft", "energy_above_hull_meV_per_atom": 91, "magnetic_order": "none"}, "notes_on_the_results": {"notes": ["By Löwdin's projections, As's p orbital along the axis of Vzz holds 1.04 electrons, and the two across it 1.24 each on average. These counts move charge from anions to cations, so they compare only between sites with like neighbours, and to about 0.03 electron. In our tests such counts followed large changes of a gradient, but not always those of about 10%.", "At Hf, Nb, Te1 and Te2, a coarser mesh of k-points may change the gradient by up to a quarter, or by 0.04 × 10²¹ V/m² where it is small.", "Where the asymmetry is near 1, Vzz's sign and axis say little."]}, "run_times": {"this_property": ["r²SCAN single point with electric field gradients, 2 runs (6 atoms): 17 s (1,536 k-points) and 30 s (3,072 k-points) on 16 vCPUs (AMD EPYC).", "r²SCAN single point (6 atoms, 800 k-points): 55 s on 4 vCPUs (AMD EPYC).", "Together these used 16 vCPU-minutes."]}}